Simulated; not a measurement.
{"formula": "AgGaO2", "space_group": "R-3m", "property": "the elastic constants, and the bulk, shear and Young's moduli", "method": {"name": "small strains, starting from the crystal as relaxed in rev-vdW-DF2", "program": "VASP 6.6.1", "run_in": "rev-vdW-DF2", "as_run": ["VASP strained the relaxed crystal, in rev-vdW-DF2."], "in_general": "The cell is strained slightly along each independent direction, its atoms are relaxed, and the elastic constants are read from the stresses, in the ground state's own method and magnetic order. The moduli are Hill's means for a dense polycrystal at 0 K. They say how a perfect crystal gives at first, and nothing of when it yields or breaks. Our DFT code, VASP or ABINIT gives the forces and stresses, and our own scripts fit the constants to them. Outside our DFT code they also relax the atoms, and they correct VASP's stress for its cutoff."}, "notes": ["VASP strained the relaxed crystal, in rev-vdW-DF2."], "caution": "Some of these results are doubtful; see the notes after them.", "structure": {"cell": {"a": 3.012, "c": 18.69}, "sites": [["Ag", "3a", 0, 0, 0], ["Ga", "3b", 0, 0, 0.5], ["O", "6c", 0, 0, 0.1125]], "relaxed_in": "rev-vdW-DF2", "starting_structure": "a calculated one from the Open Quantum Materials Database"}, "values": {"bulk_modulus_in_GPa": 145, "shear_modulus_in_GPa": 47, "Young's_modulus_in_GPa": 127}, "notes_on_the_results": {"notes": ["Elastic constants in GPa (atoms relaxed under strains of about 1%, x along a and y in the plane of a and b): C₁₁ = 233, C₁₂ = 84.0, C₁₃ = 74.0, C₃₃ = 410, C₄₄ = 15.4, C₁₄ = 3.0.", "A polycrystal, by Hill's mean: bulk modulus 145 GPa, shear modulus 47.1 GPa, Young's modulus 127 GPa, Poisson's ratio 0.35. The crystal is so anisotropic that the mean is only a rough guide, since Reuss's and Voigt's bounds put the shear modulus between 30.2 and 64.0 GPa."]}, "run_times": {"this_calculation": ["The learned potential PET-OMat, finite-difference Hessian to precondition DFT's relaxation, 4 runs (4 atoms): 11 to 13 s each on 4 vCPUs (AMD EPYC), summing to 47 s.", "VASP, rev-vdW-DF2 relaxation in a fixed cell for the elastic constants, 4 runs (4 atoms, 1,323 k-points): from 1.9 min (2 steps) to 4.2 min (3 steps) on 16 vCPUs (AMD EPYC), summing to 13 min.", "Together these used 3.5 vCPU-hours."]}}